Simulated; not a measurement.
{"material": "amorphous SiO₂/largely crystalline HfO₂ with an oxide layer of 75% Sr and 25% Ho", "family": "dipole layers between amorphous silica and largely crystalline hafnia", "design": {"dopant": "Sr", "codopant": "Ho", "share": 25}, "added_cations_1e14_per_cm2": {"Ho": 1.81, "Sr": 5.44}, "method": "Learned potentials made this structure. NEP89 quenched the two films, and PET-MAD relaxed them, and then, with every mass set to 25 u, melted the middle of the stack at 5000 K, held it at 3200 K for 4.5 ps, cooled it to 1400 K in 9 ps and then to 100 K, and relaxed it. r²SCAN in our DFT code at 500 eV (PAW, Γ point, dipole correction) then relaxed it for up to 12 steps, towards 0.12 eV/Å. Atoms tagged 0 stayed where the potentials put them, and those tagged 2 moved as one body. The undoped stacks' and crystalline oxides' values were calculated beforehand in our DFT code, with the same PAW files. A threshold shift is the vacuum step of a blank, which is the same stack with a layer of HfO₂, less this stack's. The learned potential is poor for open 4f shells, so it melted Y in place of Ho, and only the DFT relaxation tells the two apart. There Ho is trivalent, with its 4f electrons held in the core, so their levels are left out of the gap.", "check_against_measurements": "This method missed its check: for six elements, differences between mean shifts were 0.32 V off, where 0.25 was allowed and predicting no change gives 0.44. That supports a large change's direction, and not its size. The other quantities are unchecked. No measured shift was compared for Ho. Measured with Sr alone, in other stacks: the most negative of five caps of unknown dose (Kirsch et al., Applied Physics Letters, 2008), whose shifts were 0.25 to 0.6 V in size (Sivasubramani et al., VLSI Symposium 2007).", "limits": "There is no silicon channel, gate metal or fixed charge, and the layer was put at the interface by hand. The potentials have no explicit long-range electrostatics. PET-MAD's energies favour large dipoles more than r²SCAN's do, so it probably exaggerates differences between layers. The slab's free faces can set its gap. The melt's height is fixed by an assumed volume for each oxide, which the added thickness mostly repeats.", "note": "This is one small glass. Its step scatters from glass to glass by 0.6 to 1.2 V, depending on the layer, so only the mean of many is a prediction. A state's shares are as our DFT code divides it among the atoms, and another division would give other shares.", "caution": "Some of these results are doubtful; see the notes after them.", "zero_of_the_shifts": "The blank only adds HfO₂ to HfO₂, which should shift nothing, yet its vacuum step lies 0.26 ± 0.05 V from that of the stack with no layer, for an unknown cause. So the zero of these shifts is unsure by about that much, and those from the blank were mostly more negative than the measured ones.", "threshold_shift_of_all_cells_V": {"mean": -0.954, "standard_error": 0.081, "cells": 128, "mean_from_the_stack_with_no_layer": -0.689}, "r2SCAN": {"vacuum_step_hafnia_less_silica_eV": -0.006, "slab_gap_eV": 3.561, "highest_filled_state_shares": {"O": 0.95, "Si": 0.01, "Hf": 0.02, "Sr": 0.01, "Ho": 0.0}, "lowest_empty_state_shares": {"O": 0.65, "Si": 0.25, "Hf": 0.0, "Sr": 0.11, "Ho": 0.0}, "threshold_shift_V": -1.587, "largest_force_left_eV_per_angstrom": 0.314, "dopants": {"Ho": {"effective_coordination_number": 4.6, "oxygen_bond_angstrom": 2.22, "share_of_its_oxygens_on_Si": 0.78, "share_of_its_oxygens_on_Hf": 0.33}, "Sr": {"effective_coordination_number": 5.02, "oxygen_bond_angstrom": 2.508, "share_of_its_oxygens_on_Si": 0.5, "share_of_its_oxygens_on_Hf": 0.64}}, "Si_O_Si_bridges": 41, "oxygens_on_one_Si": 14, "O_O_bonds": 0}, "structure_from_the_learned_potentials": {"cell_angstrom": [10.5, 10.5, 29.0], "elements": "O O O Si O Si O Si O O O Si Si O Si O Si O O Si O O O Si Si O O O Si Si O Si O Si O Si O Si O Si O O Si O Si O O O O Si O O O O O O O O O O Si O Si O Si O O O O O Si O O O O O Hf O Hf Hf Hf Hf O O O O Hf O O Hf O O Hf O O Hf O O Hf O O O Hf O O O O Hf O Hf Hf O O O Hf O Hf O Hf O Hf O O Hf O O O O O O O O O O Hf Hf O Hf O Hf O O Hf O O Sr O Ho Sr O Sr O Sr Sr O O O Sr O O Ho", "tags": "00010110010111000001011011011100011010101001101101001010110000110101000111112111221121212222221222112111212122122211121211122221211211212212211211111111111111111", "positions_angstrom": [[5.747, 2.725, 7.678], [1.735, 3.892, 5.709], [0.318, 4.396, 7.856], [6.254, 3.04, 9.218], [6.294, 5.914, 7.538], [5.017, 5.068, 13.485], [2.387, 4.248, 9.923], [0.259, 4.372, 6.228], [9.318, 0.576, 5.448], [9.172, 4.466, 12.986], [5.131, 6.697, 5.442], [9.852, 9.658, 10.869], [0.965, 4.869, 9.366], [3.407, 2.3, 11.402], [8.843, 1.992, 6.108], [10.344, 5.91, 5.825], [7.461, 5.685, 8.64], [9.013, 8.357, 6.088], [1.593, 8.544, 7.812], [4.304, 7.482, 14.841], [6.5, 4.325, 5.487], [5.593, 9.08, 9.903], [8.436, 2.592, 14.618], [5.953, 2.95, 6.089], [1.586, 7.997, 9.323], [7.043, 8.052, 12.411], [3.918, 0.04, 8.674], [10.395, 4.667, 10.584], [10.085, 5.444, 12.029], [4.257, 8.93, 9.082], [9.634, 3.344, 5.618], [9.035, 6.769, 6.29], [1.346, 0.962, 8.48], [3.701, 3.785, 10.826], [4.155, 4.678, 12.124], [6.416, 5.857, 5.909], [0.568, 8.797, 10.243], [2.049, 9.017, 6.329], [6.66, 1.716, 9.974], [10.226, 0.905, 8.511], [7.242, 6.558, 9.994], [4.352, 7.884, 7.781], [3.193, 3.701, 6.437], [1.242, 6.449, 9.213], [7.873, 7.53, 11.175], [0.735, 9.336, 5.472], [3.04, 8.31, 9.98], [4.162, 4.539, 14.748], [9.304, 1.963, 7.677], [8.12, 4.148, 14.203], [8.743, 6.346, 7.862], [9.842, 10.011, 7.784], [1.859, 2.727, 13.588], [4.4, 3.028, 5.524], [8.459, 8.913, 10.391], [3.531, 5.275, 6.918], [9.223, 6.766, 11.678], [4.991, 3.836, 9.855], [7.236, 1.981, 5.773], [2.794, 10.474, 6.436], [9.833, 9.723, 6.184], [7.792, 6.409, 5.334], [2.865, 1.678, 12.84], [6.583, 4.529, 13.664], [3.943, 6.858, 6.544], [9.727, 0.624, 10.034], [7.516, 4.09, 8.957], [0.897, 5.904, 12.844], [2.828, 7.73, 5.731], [3.059, 2.506, 7.56], [2.815, 0.906, 7.789], [2.699, 7.119, 14.915], [0.06, 7.753, 17.786], [8.824, 10.234, 16.502], [0.006, 4.961, 18.86], [2.393, 5.694, 18.93], [0.37, 5.591, 23.236], [9.083, 2.82, 20.077], [9.248, 4.164, 17.388], [3.876, 6.909, 19.536], [2.121, 8.256, 22.131], [7.368, 5.592, 23.236], [3.717, 0.512, 17.488], [8.4, 4.937, 15.609], [7.37, 6.844, 21.652], [5.642, 8.167, 20.047], [9.119, 8.255, 22.134], [5.612, 2.899, 19.958], [7.367, 4.12, 21.848], [5.616, 3.004, 22.138], [0.368, 9.37, 21.848], [9.117, 4.444, 23.663], [7.37, 0.34, 23.242], [7.367, 1.594, 21.66], [7.118, 0.149, 14.134], [0.369, 0.339, 23.242], [5.623, 9.692, 23.663], [2.119, 4.442, 23.665], [9.278, 9.294, 18.211], [2.065, 2.46, 19.81], [7.372, 9.373, 21.844], [5.385, 7.104, 15.971], [7.225, 6.765, 19.474], [5.734, 2.083, 15.971], [5.614, 1.636, 23.614], [7.364, 8.283, 18.086], [2.117, 6.884, 23.603], [0.497, 6.81, 19.475], [5.619, 6.887, 23.605], [3.868, 5.592, 23.234], [7.51, 1.134, 15.761], [3.865, 4.119, 21.845], [9.117, 9.691, 23.666], [9.12, 1.634, 23.614], [1.747, 3.96, 18.105], [9.156, 7.822, 19.978], [5.57, 9.306, 18.204], [2.116, 1.632, 23.616], [4.541, 0.586, 15.609], [5.616, 4.446, 23.66], [0.109, 1.452, 19.524], [5.474, 5.801, 19.071], [3.94, 8.228, 18.064], [2.117, 3.002, 22.14], [0.368, 6.843, 21.65], [3.869, 6.844, 21.65], [2.121, 9.69, 23.661], [0.945, 4.484, 16.344], [9.121, 6.885, 23.608], [0.558, 10.275, 18.633], [2.075, 7.983, 20.062], [0.368, 1.592, 21.658], [3.663, 3.295, 17.88], [4.167, 1.324, 13.758], [9.117, 3.004, 22.139], [4.028, 1.851, 19.174], [3.866, 1.593, 21.658], [5.622, 8.256, 22.131], [7.981, 5.366, 18.313], [3.871, 0.339, 23.241], [3.873, 9.372, 21.847], [8.711, 0.341, 19.433], [7.372, 1.877, 19.485], [0.369, 4.119, 21.848], [2.158, 0.267, 12.51], [7.36, 8.298, 14.921], [6.09, 10.042, 16.422], [1.997, 4.852, 14.466], [5.666, 10.139, 12.276], [10.075, 9.732, 12.429], [7.203, 10.335, 8.783], [4.276, 9.127, 14.512], [1.953, 9.064, 17.021], [10.448, 1.111, 13.916], [1.1, 9.805, 14.97], [0.168, 2.578, 17.883], [5.744, 0.525, 19.201], [5.667, 4.595, 16.857], [7.863, 2.615, 17.608], [4.906, 6.704, 13.486], [1.672, 8.806, 13.352]]}, "structure_after_r2SCAN": {"cell_angstrom": [10.5, 10.5, 29.0], "elements": "O O O Si O Si O Si O O O Si Si O Si O Si O O Si O O O Si Si O O O Si Si O Si O Si O Si O Si O Si O O Si O Si O O O O Si O O O O O O O O O O Si O Si O Si O O O O O Si O O O O O Hf O Hf Hf Hf Hf O O O O Hf O O Hf O O Hf O O Hf O O Hf O O O Hf O O O O Hf O Hf Hf O O O Hf O Hf O Hf O Hf O O Hf O O O O O O O O O O Hf Hf O Hf O Hf O O Hf O O Sr O Ho Sr O Sr O Sr Sr O O O Sr O O Ho", "tags": "00010110010111000001011011011100011010101001101101001010110000110101000111112111221121212222221222112111212122122211121211122221211211212212211211111111111111111", "positions_angstrom": [[5.747, 2.725, 7.678], [1.735, 3.892, 5.709], [0.318, 4.396, 7.856], [6.199, 3.119, 9.218], [6.294, 5.914, 7.538], [4.836, 5.029, 13.227], [2.272, 4.396, 9.758], [0.259, 4.372, 6.228], [9.318, 0.576, 5.448], [8.97, 4.304, 12.747], [5.131, 6.697, 5.442], [9.788, 9.717, 10.877], [0.818, 4.959, 9.318], [3.324, 2.284, 10.783], [8.843, 1.992, 6.108], [10.344, 5.91, 5.825], [7.461, 5.685, 8.64], [9.013, 8.357, 6.088], [1.593, 8.544, 7.812], [3.94, 7.576, 14.235], [6.5, 4.325, 5.487], [5.645, 9.087, 9.748], [8.047, 2.73, 14.666], [5.953, 2.95, 6.089], [1.539, 8.045, 9.341], [6.77, 8.195, 12.179], [3.918, 0.04, 8.674], [10.12, 4.692, 10.37], [9.82, 5.394, 11.84], [4.25, 8.927, 9.05], [9.634, 3.344, 5.618], [9.035, 6.769, 6.29], [1.346, 0.962, 8.48], [3.584, 3.852, 10.546], [3.812, 4.593, 11.987], [6.416, 5.857, 5.909], [0.549, 8.826, 10.331], [2.049, 9.017, 6.329], [6.491, 1.786, 10.021], [10.226, 0.905, 8.511], [7.133, 6.599, 9.914], [4.352, 7.884, 7.781], [3.193, 3.701, 6.437], [1.058, 6.543, 9.21], [7.704, 7.604, 11.076], [0.735, 9.336, 5.472], [3.028, 8.3, 9.958], [3.995, 4.609, 14.523], [9.304, 1.963, 7.677], [7.814, 4.181, 13.907], [8.743, 6.346, 7.862], [9.842, 10.011, 7.784], [1.559, 2.7, 12.81], [4.4, 3.028, 5.524], [8.446, 8.936, 10.329], [3.531, 5.275, 6.918], [8.932, 6.743, 11.714], [4.97, 4.057, 9.731], [7.236, 1.981, 5.773], [2.794, 10.474, 6.436], [9.833, 9.723, 6.184], [7.792, 6.409, 5.334], [2.592, 1.643, 12.123], [6.353, 4.42, 13.173], [3.943, 6.858, 6.544], [9.671, 0.652, 10.01], [7.516, 4.09, 8.957], [0.698, 5.836, 12.473], [2.828, 7.73, 5.731], [3.059, 2.506, 7.56], [2.815, 0.906, 7.789], [2.356, 7.196, 14.218], [-0.675, 7.519, 17.163], [8.156, 10.032, 16.038], [-0.737, 4.69, 17.984], [1.61, 5.308, 18.358], [-0.466, 5.286, 22.568], [8.282, 2.56, 19.392], [8.36, 3.846, 16.832], [3.058, 6.603, 18.888], [1.285, 7.95, 21.464], [6.533, 5.287, 22.568], [3.071, 0.04, 16.985], [7.992, 5.145, 15.196], [6.535, 6.539, 20.985], [4.805, 7.895, 19.343], [8.283, 7.95, 21.467], [4.795, 2.523, 19.306], [6.532, 3.815, 21.181], [4.78, 2.699, 21.47], [-0.467, 9.065, 21.181], [8.282, 4.139, 22.996], [6.535, 0.034, 22.574], [6.531, 1.288, 20.993], [7.053, 0.301, 13.563], [-0.466, 0.033, 22.575], [4.788, 9.387, 22.996], [1.283, 4.137, 22.998], [8.536, 9.023, 17.713], [1.243, 2.15, 19.184], [6.536, 9.068, 21.177], [4.814, 7.527, 15.579], [6.407, 6.525, 18.84], [4.987, 1.905, 15.354], [4.778, 1.331, 22.947], [6.648, 8.04, 17.461], [1.282, 6.579, 22.936], [-0.285, 6.481, 18.805], [4.783, 6.582, 22.938], [3.032, 5.286, 22.566], [6.812, 1.005, 15.317], [3.03, 3.813, 21.178], [8.281, 9.385, 22.999], [8.285, 1.329, 22.947], [1.042, 3.604, 17.399], [8.367, 7.487, 19.335], [4.755, 8.916, 17.344], [1.281, 1.327, 22.949], [3.705, 0.425, 14.972], [4.781, 4.141, 22.992], [-0.669, 1.236, 18.87], [4.663, 5.492, 18.545], [3.076, 7.85, 17.392], [1.281, 2.696, 21.473], [-0.467, 6.538, 20.983], [3.034, 6.539, 20.983], [1.286, 9.384, 22.994], [0.833, 3.993, 15.501], [8.286, 6.58, 22.94], [-0.17, 10.053, 18.028], [1.245, 7.681, 19.388], [-0.467, 1.286, 20.991], [2.897, 2.777, 17.292], [3.812, 1.314, 13.13], [8.281, 2.698, 21.472], [3.251, 1.369, 18.614], [3.03, 1.287, 20.991], [4.786, 7.95, 21.464], [7.113, 5.012, 17.802], [3.036, 0.034, 22.574], [3.038, 9.066, 21.18], [8.007, 0.026, 18.954], [6.551, 1.444, 18.913], [-0.467, 3.813, 21.181], [1.99, 0.246, 11.621], [7.03, 8.238, 14.559], [5.416, 9.976, 15.714], [1.895, 4.716, 13.837], [5.519, 10.456, 11.869], [9.982, 9.857, 12.445], [7.191, 10.473, 8.744], [3.902, 9.134, 13.626], [1.221, 8.894, 16.488], [10.21, 1.463, 13.945], [1.63, 10.394, 14.538], [-0.605, 2.297, 17.122], [5.06, 0.109, 18.524], [4.912, 3.973, 16.686], [6.985, 2.305, 17.098], [4.808, 6.654, 13.151], [1.655, 9.076, 12.864]]}, "notes_on_the_results": {"known_limit": "Where our DFT code holds a lanthanide's 4f shell in the core, it uses pslibrary's PAW files with an added f projector. That projector was set by agreement with VASP, so a repeat in VASP isn't wholly independent. "}, "run_times": ["melt and quench of 2 cells with the learned potential PET-MAD, 64 runs (161 atoms): 2,515 to 6,656 s each on 4 vCPUs (AMD EPYC, Intel Xeon).", "r²SCAN relaxation in our DFT code, 128 runs (161 atoms): 128 to 1,848 s each on 16 vCPUs (AMD EPYC, Intel Xeon).", "HSE06 single point in our DFT code, 4 runs (161 atoms): 502 to 836 s each on 16 vCPUs (AMD EPYC, Intel Xeon)."]}